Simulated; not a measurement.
{"formula": "Er2Si2O7", "space_group": "C2/m", "property": "Bader charges", "method": {"name": "r²SCAN, with Bader's analysis of the density", "program": "our DFT code", "known_error": "In our tests on ten compounds of lanthanides with 4f in the core, our DFT code's charge on the lanthanide was 0.03 to 0.08 e higher than VASP's, and no other element's differed by more."}, "notes": ["Sites are numbered by element in the order of the structure's list, and are given only where an element's atoms differ by 0.05 e or more.", "A Bader charge is not an oxidation state: in a salt it's usually smaller, and in an alloy it also counts how the atoms share the space.", "Our own script averages the atoms' charges, and gives any maximum of the density on a bond between two like atoms of a non-metal or metalloid to those atoms.", "The remaining notes are on the crystal's structure and ground state.", "Er is calculated as trivalent, with its 4f electrons held in the core, so their moment and levels are left out. Its PAW file is pslibrary's, regenerated with an added f projector that was set by agreement with VASP.", "The gap in r²SCAN is usually too narrow, but the 4f levels that are left out, above all Pr's and Tb's, can really lie inside a wide gap, and make the real one narrower still."], "values": {"mean_charges_e": {"Er": 2.27, "Si": 3.33, "O": -1.6}, "charges_of_unlike_sites_e": {"O1": -1.72, "O2": -1.58, "O3": -1.58}, "mean_basin_volumes_Å3": {"Er": 13.2, "Si": 2.7, "O": 15.4}}, "structure": {"cell": {"a": 6.809, "b": 8.89, "c": 4.724, "beta": 101.92}, "sites": [["Er", "4g", 0, 0.3069, 0], ["Si", "4i", 0.2195, 0, 0.4122], ["O", "2c", 0, 0, 0.5], ["O", "4i", 0.3826, 0, 0.7155], ["O", "8j", 0.2366, 0.1505, 0.2209]], "relaxed_in": "r²SCAN", "starting_structure": "a calculated one from the Materials Project"}, "ground_state": {"method": "r²SCAN", "program": "our DFT code", "energy_above_hull_meV_per_atom": 0, "magnetic_order_without_4f_moments": "none"}, "run_times": {"this_property": ["Our DFT code, r²SCAN single point with Bader charges (11 atoms, 288 k-points): 16 s on 4 vCPUs (AMD EPYC)."]}}